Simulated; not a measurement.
{"formula": "Ag2Zn", "space_group": "I4/mmm", "property": "electric field gradients and quadrupole couplings", "method": {"name": "r²SCAN", "program": "dft", "known_error": "In our tests on 74 crystals, 83 quadrupole couplings of various elements lay typically 10% from the measured ones, and within 25% four times in five, though small ones can be far off."}, "notes": ["The gradients are for atoms at rest. Vzz is the tensor's principal value of largest size. A coupling is the size of eQVzz/h, for the isotope's tabulated quadrupole moment Q (Stone, IAEA, INDC(NDS)-0833, 2021)."], "caution": "Some of these results are doubtful; see the notes after them.", "structure": {"cell": {"a": 2.921, "c": 11.344}, "sites": [["Ag", "4e", 0, 0, 0.3412], ["Zn", "2a", 0, 0, 0]], "relaxed_in": "r²SCAN", "starting_structure": "a calculated one from the Alexandria database"}, "values": {"sites": {"Ag": {"Vzz_1e21_V_per_m2": 1.68, "asymmetry": 0.0}, "Zn": {"Vzz_1e21_V_per_m2": -1.11, "asymmetry": 0.0, "Vzz_axis": "along c", "isotope": "67Zn", "quadrupole_coupling_size_MHz": 3.26, "highest_NQR_line_MHz": 0.979}}}, "ground_state": {"method": "r²SCAN", "program": "dft", "energy_above_hull_meV_per_atom": 13, "magnetic_order": "none"}, "notes_on_the_results": {"notes": ["At Ag, a coarser mesh of k-points may change the gradient by up to a quarter, or by 0.04 × 10²¹ V/m² where it is small.", "The remaining notes are on the crystal's structure and ground state.", "The crystal's relaxation began in space group Cmcm with 6 atoms in the primitive cell, and ended within 0.03 Å of the higher symmetry of space group I4/mmm.", "The crystal lies 13 meV per atom above another structure of this formula, one from Alexandria in space group P-62m."]}, "run_times": {"this_property": ["r²SCAN single point with electric field gradients (3 atoms, 21,600 k-points): 14 s on 16 vCPUs (Intel Xeon).", "r²SCAN single point with electric field gradients (3 atoms, 8,000 k-points): 44 s on 4 vCPUs (Intel Xeon).", "Together these used 6.7 vCPU-minutes."]}}